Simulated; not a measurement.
{"formula": "V4Ru4Rh5", "space_group": "I4/m", "property": "electric field gradients and quadrupole couplings", "method": {"name": "r²SCAN", "program": "dft", "known_error": "In our tests on 74 crystals, 83 quadrupole couplings of various elements lay typically 10% from the measured ones, and within 25% four times in five, though small ones can be far off."}, "notes": ["The gradients are for atoms at rest. Vzz is the tensor's principal value of largest size. A coupling is the size of eQVzz/h, for the isotope's tabulated quadrupole moment Q (Stone, IAEA, INDC(NDS)-0833, 2021). A site's number counts its element's sites in the structure's order."], "caution": "Some of these results are doubtful; see the notes after them.", "values": {"sites": {"V": {"Vzz_1e21_V_per_m2": -0.8, "asymmetry": 0.34, "Vzz_axis": "at right angles to c", "isotope": "51V", "quadrupole_coupling_size_MHz": 1.0, "highest_NQR_line_MHz": 0.213}, "Ru": {"Vzz_1e21_V_per_m2": -2.07, "asymmetry": 0.94, "isotope": "101Ru", "quadrupole_coupling_size_MHz": 23.0, "highest_NQR_line_MHz": 6.14}, "Rh1": {"Vzz_1e21_V_per_m2": -3.12, "asymmetry": 0.0}, "Rh2": {"Vzz_1e21_V_per_m2": 2.68, "asymmetry": 0.59}}}, "structure": {"cell": {"a": 9.61, "c": 3.797}, "sites": [["V", "8h", 0.1371, 0.2322, 0], ["Ru", "8h", 0.0875, 0.6117, 0], ["Rh", "2a", 0, 0, 0], ["Rh", "8h", 0.3085, 0.45, 0]], "relaxed_in": "r²SCAN", "starting_structure": "a calculated one from the Alexandria database"}, "ground_state": {"method": "r²SCAN", "program": "dft", "energy_above_hull_meV_per_atom": 87, "magnetic_order": "none"}, "notes_on_the_results": {"notes": ["By Löwdin's projections, V's d orbitals hold 3.80 electrons, and dxy + dx²−y² − (dxz + dyz)/2 − dz² is −0.05, with z along the axis of Vzz. These counts move charge from anions to cations, so they compare only between sites with like neighbours, and to about 0.03 electron. A positive imbalance makes Vzz more positive, but uneven p orbitals, which aren't counted, often outweigh it.", "At Ru, Rh1 and Rh2, a coarser mesh of k-points may change the gradient by up to a quarter, or by 0.04 × 10²¹ V/m² where it is small.", "Where the asymmetry is near 1, Vzz's sign and axis say little."]}, "run_times": {"this_property": ["r²SCAN single point with electric field gradients, 2 runs (13 atoms): 17 s (648 k-points) and 27 s (1,029 k-points) on 16 vCPUs (Intel Xeon).", "r²SCAN single point (13 atoms, 648 k-points): 8 s on 16 vCPUs (AMD EPYC).", "Together these used 14 vCPU-minutes."]}}